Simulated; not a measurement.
{"formula": "La2Au5Si3", "space_group": "Ibam", "property": "optical response and colour of a metal", "method": {"name": "r²SCAN", "program": "dft", "known_error": "In our tests on 21 metals, its reflectance near 633 nm missed the measured one by 4 percentage points in the median, but by 19 to 28 in copper, TiN and AuAl₂, and in an earlier test by 38 in VN."}, "notes": ["The spectrum is that of independent particles, without local fields or spin–orbit coupling. The free electrons' damping isn't calculated, but taken as 0.1 eV. The transitions between bands are smeared by 0.1 eV, and their lifetimes, which would smooth peaks and dips, are left out.", "A reflectance is a flat surface's at normal incidence, and the colour is that of its mirror reflection in daylight. They and ε are means over polarisations. The film is free-standing and has that mean ε, and the sunlight is AM1.5G. The sphere is far smaller than the wavelength, and a value for a range is a mean over photon energy.", "r²SCAN puts the filled d bands of Au too high, so any transitions from them begin too low, in a true metal by some tenths of an eV. r²SCAN misplaces the f levels of La, so the transitions from or to them are unreliable.", "The lowest plasmon is taken as the first energy at which ε₁ rises through zero with an ε₂ under 2, or under 5 if that zero is sharp. The strongest peak of energy loss can lie far higher. Over 8 eV ε₁ often grazes zero, so the plasmon can be many eV wide, and another zero could have counted. Its energy hasn't been tested against measurement."], "values": {"unscreened_plasma_energy_of_free_electrons_eV": 3.52, "least_unscreened_plasma_energy_over_polarisations_eV": 3.41, "polarisation_of_plasmon_and_onset": "none, as they are those of the mean ε", "lowest_plasmon_eV": 12.71, "interband_onset_eV": null, "reflectance_percent": {"450 nm": 43, "550 nm": 50, "633 nm": 50, "650 nm": 50}, "permittivity_at_633_nm": {"ε1": -0.47, "ε2": 15}, "interband_ε2": {"0.5 eV": 88, "0.75 eV": 45, "1 eV": 30, "1.25 eV": 20, "1.5 eV": 17, "2 eV": 15, "3 eV": 10, "5 eV": 7.7}, "plasmonic_quality_−ε1/ε2_at_633_nm": 0.03, "colour_CIELAB": {"L*": 76, "a*": -2, "b*": 6, "C*": 7}, "sunlight_absorbed_by_an_opaque_piece_percent": 41, "daylight_through_a_10_nm_film_percent": 31, "width_of_hyperbolic_range_eV": 0.0, "absorption_of_a_small_sphere_in_water_um2_per_um3": {"400 to 700 nm": 21, "700 to 1350 nm": 6.9}, "mean_interband_ε2_from_800_to_2500_nm": 35}, "structure": {"cell": {"a": 10.16, "b": 12.805, "c": 6.247}, "sites": [["La", "8j", 0.2416, 0.3713, 0], ["Au", "4a", 0, 0, 0.25], ["Au", "8g", 0, 0.2309, 0.25], ["Au", "8j", 0.1263, 0.6145, 0], ["Si", "4b", 0.5, 0, 0.25], ["Si", "8j", 0.1352, 0.1204, 0]], "relaxed_in": "r²SCAN", "starting_structure": "a calculated one from the Alexandria database"}, "ground_state": {"method": "r²SCAN", "program": "dft", "energy_above_hull_meV_per_atom": 4, "magnetic_order": "none"}, "notes_on_the_results": {"notes": ["The free electrons' plasma energy is 3.52 eV (3.5 along a, 3.4 along b and 3.6 along c). The mean ε₁ first rises through zero at 2.76 eV, but with an ε₂ of 10 that is too damped to count as a plasmon. The lowest zero that is sharp, or has little loss, is the plasmon at 12.71 eV.", "The mean ε₂ of the transitions between bands is already over 1 at 0.3 eV, the lowest energy that is looked at, so no onset is given. A clear window, in which it stays under 1 just above the plasmon, is looked for only where the plasmon lies under 5 eV.", "At 633 nm, by axis, ε is −1.9 + 11i along a, −0.98 + 14i along b and 1.5 + 19i along c. Depending on the polarisation, it reflects 48% along a, 49% along b and 51% along c, a contrast of 3 points.", "The absorption of a small sphere of it in water has no strong, clear peak between 0.5 and 5 eV, but rises to 59 μm² per μm³ by 5 eV. The sphere's plasmon needs ε₁ near −3.5 and a small ε₂.", "From 3.90 eV to 5.13 eV, ε₁ is negative for one polarisation and positive for another, and that is the widest of several such stretches. But to count as hyperbolic it has to be larger in size than ε₂ in both, and no such range is 0.05 eV wide. Within that stretch it comes nearest at 4.80 eV, where ε is 1.3 + 8.0i along a, −0.13 + 8.4i along b and −1.4 + 7.0i along c."]}, "run_times": {"this_property": ["r²SCAN single point with independent-particle optics (20 atoms, 192 k-points, 96-point k-mesh for the optics, 294 bands, k·p interpolation between the k-points): 59 s on 16 vCPUs (AMD EPYC)."]}}